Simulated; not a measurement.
{"formula": "BaAg2ZnGa", "space_group": "Imm2", "property": "relaxed structure and formation energy", "method": {"name": "r²SCAN", "program": "dft", "known_error": "On alloys and other crystals with few anions or none in our tests, it missed measured formation enthalpies by 0.05 eV per atom and volumes by 1.5% on average. Its competing phases and elements may have used any of our builds. Put on one zero, their energies agreed within 0.13 meV per atom in nine of ten, but about one magnetic run in fifty ended in another state."}, "notes": ["A learned potential took the relaxation's first steps, and DFT finished it. No distortion of lower symmetry was looked for, except any that an order of spins or orbitals brings, so the crystal may be unstable against one.", "The hull is built from a list of measured and predicted phases of these elements, in the same method. Most of those were relaxed by a learned potential and then loosely by DFT, which in a few left the potential's cell as it was.", "In our tests the cohesive energies of 22 transition metals missed by 0.4 eV per atom on average, and a compound carries its elements' errors in proportion.", "The states at the Fermi level are averaged over about 0.1 eV.", "A label such as Ag1 counts that element's sites, in the structure's order.", "The formation energy is relative to bcc Ba, fcc Ag, hcp Zn and α-Ga.", "Our list of phases has no other structure of this formula, so none was compared."], "structure": {"cell": {"a": 4.641, "b": 4.648, "c": 10.835}, "sites": [["Ba", "2a", 0, 0, 0], ["Ag", "2a", 0, 0, 0.3821], ["Ag", "2b", 0, 0.5, 0.2436], ["Zn", "2a", 0, 0, 0.6301], ["Ga", "2b", 0, 0.5, 0.7483]], "relaxed_in": "r²SCAN", "before_relaxation": {"source": "a calculated one from the Alexandria database", "space_group": "Imm2", "cell": {"a": 4.588, "b": 4.73, "c": 11.164}, "sites": [["Ba", "2a", 0, 0, 0], ["Ag", "2a", 0, 0, 0.3832], ["Ag", "2b", 0, 0.5, 0.245], ["Zn", "2a", 0, 0, 0.6257], ["Ga", "2b", 0, 0.5, 0.7477]]}}, "values": {"formation_energy_eV_per_atom": -0.243, "energy_above_hull_meV_per_atom": 67, "cohesive_energy_eV_per_atom": 2.66, "band_gap_eV": 0.0, "states_at_fermi_level_per_eV_per_atom": 0.49, "unenhanced_sommerfeld_coefficient_mJ_per_K2_per_mol_of_atoms": 1.16, "density_g_per_cm3": 6.94, "volume_Å3_per_atom": 23.38, "magnetic_order": "none", "dimensions_of_bonding": 3, "is_polar": true, "nearest_neighbours_Å": {"Ag–Zn": 2.63, "Zn–Ga": 2.65, "Ba–Ag": 3.52}, "neighbours": {"Ba": "8 Ag (6 at 3.52 and 2 at 3.62 Å), 4 Ga (2 at 3.55 and 2 at 3.58 Å) and 4 Zn at 3.57 Å", "Ag1": "1 Zn at 2.69 Å, 2 Ga at 2.74 Å, 2 Ag at 2.77 Å and 4 Ba at 3.52 Å", "Ag2": "2 Zn at 2.63 Å, 2 Ag at 2.77 Å, 4 Ga at 3.28 Å and 4 Ba (2 at 3.52 and 2 at 3.62 Å)", "Zn": "3 Ag (2 at 2.63 and 1 at 2.69 Å), 2 Ga at 2.65 Å and 4 Ba at 3.57 Å", "Ga": "2 Zn at 2.65 Å, 6 Ag (2 at 2.74 and 4 at 3.28 Å) and 4 Ba (2 at 3.55 and 2 at 3.58 Å) [distorted cuboctahedron]"}, "lowest_mixture_of_other_formulas": [{"formula": "BaAg3Zn2", "space_group": "Cmcm", "share_of_atoms": 0.6, "formation_energy_eV_per_atom": -0.225, "structure_is_from": "OQMD"}, {"formula": "BaGa2", "space_group": "P6/mmm", "share_of_atoms": 0.171, "formation_energy_eV_per_atom": -0.577, "structure_is_from": "the Materials Project"}, {"formula": "BaAgGa3", "space_group": "Cmcm", "share_of_atoms": 0.143, "formation_energy_eV_per_atom": -0.433, "structure_is_by_analogy": true}, {"formula": "BaAg5", "space_group": "P6/mmm", "share_of_atoms": 0.086, "formation_energy_eV_per_atom": -0.164, "structure_is_from": "the Materials Project"}], "energy_above_that_mixture_meV_per_atom": 67}, "notes_on_the_results": {"notes": ["No lower state came from starting with parallel spins."]}, "run_times": {"relaxation_and_ground_state": ["The learned potential PET-MAD, first guess at the structure, which DFT may not use (5 atoms): 9 s on 4 vCPUs (AMD EPYC).", "r²SCAN single point, 5 runs (5 atoms): from 9 s (256 k-points, light settings) to 45 s (256 k-points, spin-polarised, light settings) on 4 vCPUs, summing to 1.8 min.", "r²SCAN relaxation (5 atoms, 320 k-points, 6 steps): 24 s on 4 vCPUs (AMD EPYC).", "r²SCAN relaxation (5 atoms, 864 k-points, 5 steps): 23 s on 16 vCPUs (AMD EPYC).", "r²SCAN single point with band energies (5 atoms, 432 k-points, bands at 296 k-points): 38 s on 4 vCPUs (AMD EPYC).", "Together these used 18 vCPU-minutes."]}}